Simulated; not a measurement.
{"film": "Mo", "face": "Mo(110)", "precursor": "MoCl4", "co_reactants": ["HI", "H2"], "about": "A calculated cycle of thermal atomic layer deposition (ALD), in growth on one face of the film itself, so it says nothing of nucleation on another material. Its values are calculated, and use a measurement only where they say so. The precursor and the process may never have been tried, and volatility wasn't calculated. * marks an adsorbed species, (g) a gas and (s) a solid. Formulas show which atoms are joined, and no multiple bonds.", "caveat": "In rev-vdW-DF2's tests of this slab with Cl, CO and an adatom, a finer k-mesh than the energies' moved an energy of adsorption by up to 0.03 eV (1.5%), a wider cell (where the site was the same) by 0.02 eV (0.8%), and more held layers by 0.02 eV (0.9%), where the percentages are of those energies' mean size.", "series": ["Thermal ALD on Mo(110) with HI and then H2, in which the metal's precursor changes", "Thermal ALD on Mo(110) from MoCl4, in which the co-reactant changes", "Thermal ALD from MoCl4 and HI and then H2, in which the film or its face changes"], "conditions": "MoCl4 at 10 Pa for 2 s, then HI at 100 Pa for 10 s, then H2 at 100 Pa for 10 s, each followed by 5 s in vacuum. Single MoCl4 units are in equilibrium with larger molecules, which are taken to land as such units with no barrier.", "method": {"slab": "The slab was cut from the crystal at rev-vdW-DF2's lattice (a = 3.149 Å), and is 6.7 Å thick, with its lowest 50% of atoms held.", "dft": "Plane-wave PAW DFT in our DFT code. Each adsorbed fragment and each step was calculated alone on a slab about 11 to 14 Å wide. Learned potentials proposed poses and paths, and rev-vdW-DF2 gave the structures and the adsorbates' harmonic vibrations. r²SCAN+rVV10, optB88-vdW and RPBE are single points on those. optB88-vdW is close kin to rev-vdW-DF2, so their agreement shows little. RPBE has no dispersion, and can leave a molecule unbound on those structures, which acts as a false barrier to its landing, so its kinetics means little for bulky precursors.", "network": "The steps were listed by rule: the loss of each ligand, the scissions of small fragments, chosen transfers of H and of ligands, and the ways to volatile products. A step outside that list may be faster. A metal complex or silane that any of our cycles doses is taken only in the pose in which it lands, even where a step makes it on the face. Some have a form that is lower by 0.2 to about 2 eV, so such a step can be far too slow.", "rates": "Harmonic transition-state theory, on the adsorbates' own modes less a saddle's lowest, with those under 50 cm⁻¹ raised to that, and ideal gases with their full entropy. There's no tunnelling, and equivalent paths count once. Diffusion and a molecule's landing in its adsorbed state are assumed to have no barrier. An atom joins or leaves a solid, with no barrier, as a bare adatom. On a flat face a lone one usually lies well above the solid, so the last ligand may leave more easily at a real step or island. A metal atom can also do so with one of the face's O, as at a kink, and in a further run with one halogen. Either can give etching, which may or may not be real. Where DFT's layers of a compound film's own elements, or of Al or Zn, gather into islands, atoms also pass straight between those and the solids, which can speed etching as well as growth, though a step's values are a lone adatom's. Other atoms first have to leave theirs.", "simulation": "Our own mean-field rate equations, with 15 sites a nm² and nothing fitted to measurements, ran from the clean face for up to 100 cycles. Residues can go on building up for thousands, so even a growth that isn't marked as still changing may later fall, or stop. By-products never return, one with a metal, Si or B but no C or H leaves no faster than its vapour pressure in that functional allows (where it isn't also a reactant, and the calculated solids and 100 Pa of O2 can make it up; RPBE's is often many powers of ten above the others', and can give false etching), and the face keeps its structure. In a cycle, residues stay on top and block the face, and a solid that their chemical potentials favour is only noted. The precursor was also run by itself, on the steps that all its cycles on this face share, and once more with its metal's carbides, nitrides, oxides and phosphides free to grow and one atomic layer of the film within reach. Any carbon of its own can also become graphite, with no barrier, in a third such run, and in no other. In those three its own O, and its N except on a nitride, are crowded as its other fragments are. No other solid has a surface of its own, so the model can miss the growth of an oxide that ends a real window. The cycles ended sooner only where they repeated exactly, or were very slow to integrate. Any others are marked as still changing if their deposit varied by over 5% plus 0.005 atoms a nm² in the last 30, unless they swing. A swing's mean can depend on the time steps. Bare foreign adatoms that are under 1e-20 a site name no solid, unless the face also holds islands of them, or bare carbon chains.", "crowding": "A fragment's binding weakens as in DFT's layers of it, or of one with the same two or more atoms other than H, and steeply beyond the densest, which a small cell can make too sharp for a large ligand. Any other, and NH3, is raised by the layer's spreading pressure times its van der Waals footprint, and if it's volatile by at most its binding. Any attraction in DFT's layers is left out, unless single atoms gather into islands. A gas with a calculated vapour pressure counts as volatile above 1e-4 Pa, a sharp switch that can itself start or stop the growth. Only this cycle's own layers lend their curves, so another cycle on this face may crowd the same fragment differently. A molecule that may lie on top of the layer takes almost no room, so one that evaporates slowly can pile up past a layer. A metal complex's saddle is raised as its reactants are, and any other by the mean of its two sides. There are no hydrogen bonds between unlike species, so NH3 and H2O are hindered too much. In 5678 of our rev-vdW-DF2 calculations of a fragment or a saddle in a layer of another, made after this rule was chosen, the mean rise was 0.52 eV, and 0.80 eV by this rule, whose mean error was 0.50 eV (77% of the rises' mean size). 40% of those layers were of O, CO, Cl or F, and 75% on pure metals. A full layer can jam, since a step's products need their whole size in it, which can give a false lack of growth. Growth can be very sensitive to those sizes: making one residue 7% smaller cut one cycle's a hundredfold, and giving fragments that differ only in H their own sizes, in place of one, moved some onsets by over 200 K, in several functionals alike. The model also assumes that H crowds only H, that bare metal atoms crowd only each other, that a co-reactant's own O, N, halogen, Si, B, Al or Zn species crowd only each other (but for O beside a halide or oxide precursor), and that all the rest crowd each other. In DFT's layers those groups do crowd each other. The assumption stands in for a real layer's defects and for reactions on top of it, so the groups' amounts can add up to more than a real face holds. One further run has a single group."}, "checks_against_measurements": ["This model missed our pass mark against published processes (70% of each outcome right, and temperatures within 50 K, better than guessing their median and 75% in order). So did an earlier version, whose cases guided its changes. It ran at its own doses, on flat faces, and is fitted to no case, but wasn't built blind to any. Growth counted, self-limited or not, at any temperature that the paper tried, unless one foreign solid stayed favoured. The figures are rev-vdW-DF2's. Its new cases are too few for a pass. Of 6 processes that grew the metal, it grew it in 3, but all of those are just old cases with one more dose. In 6 that grew an oxide or a nitride, it grew no metal, but nothing else either. For 7 precursors, its temperatures of decomposition were a mean 219 K from the published ones (42% of the absolute temperature; +162 K with its sign), or 120 K (23%; +40 K) if their carbon can become graphite, against 85 K for guessing their median. Many of the published ones are only upper bounds, and one is disputed. On the old cases, which are no test of the changes, it grew the metal in 19 of the 24 that did (RPBE in 4, and rev-vdW-DF2 in 2 if every adsorbate crowds every other), and wrongly in 3 of the 11 that didn't. It was off by 78 K (16%; +58 K) in 18 lowest reported temperatures of growth, against 47 K for guessing, and by 267 K (50%; +255 K) in 8 of decomposition, or 126 K (24%; +37 K) with graphite, against 86 K. Temperatures outside 50 to 650 °C count as those ends, and without graphite 9 of the 15 precursors didn't decompose below 650 °C. Most of the processes that grew the metal burn the ligands of Ru, Rh or Ir, and none confirms the model's growth from a chloride, or of a silicide or an aluminide.", "Against the tabulated enthalpies of 26 whole reactions of 12 precursors (halides, carbonyls and RuO₄), for each molecule of precursor, the mean absolute error was 1.57 eV (47% of the mean size) in rev-vdW-DF2, 1.59 (47%) in r²SCAN+rVV10, 1.94 (57%) in optB88-vdW and 1.76 (52%) in RPBE. Every one was too far uphill in every method, so the methods' spread doesn't show this error. VASP repeated three of them in all but RPBE, and was a further 0.05 to 0.36 eV uphill (2% to 13% of the error). In rev-vdW-DF2, 93 differences between them of over 0.3 eV (5.1 on average) were 15% off, and 95% had the right sign. So rev-vdW-DF2 missed our pass mark (0.5 eV and 15%). For 3 that burn two precursors' ligands, the mean absolute error was 5.53 eV (8.9% of the mean size) in rev-vdW-DF2, 4.46 (7.1%) in r²SCAN+rVV10, 5.67 (9.1%) in optB88-vdW and 4.88 (7.8%) in RPBE. So rev-vdW-DF2 missed our pass mark (the same).", "Against 15 barriers of small molecules on Ru, Rh, Ir and NiAl, derived from measurements (three are those of functionals that match molecular beams, one of them RPBE), the mean absolute error was 0.41 eV (46% of the mean size) in rev-vdW-DF2, 0.50 (55%) in r²SCAN+rVV10, 0.35 (39%) in optB88-vdW and 0.16 (18%) in RPBE. On average rev-vdW-DF2 put the 7 from the gas 0.56 eV (77%) too low, the 5 splittings on the surface 0.29 eV (31%) too low and the 3 recombinations 0.28 eV (22%) too high. In rev-vdW-DF2, 29 differences between them of over 0.2 eV (0.87 on average) were 58% off, and 86% had the right sign. So rev-vdW-DF2 missed our pass mark (0.2 eV and 25%, with differences under 50% off and 85% right in sign). RPBE met it. Trends between faces are barely tested. No measured case had a halogen, a precursor or a large ligand, or was on Mo or a silicide.", "Against 9 binding energies of H, O and small molecules on Ru, Rh and Ir, derived from measurements, the mean absolute error was 0.33 eV (29% of the mean size) in rev-vdW-DF2, 0.49 (43%) in r²SCAN+rVV10, 0.33 (29%) in optB88-vdW and 0.29 (25%) in RPBE. In rev-vdW-DF2, all of them were too strong. RPBE's error is mostly that of NH₃ and two alkanes, which it binds too weakly or not at all. In rev-vdW-DF2, 7 differences between them of over 0.2 eV (0.61 on average) were 25% off, and 100% had the right sign. So rev-vdW-DF2 missed our pass mark (0.2 eV and 25%, with differences under 50% off and 85% right in sign). Trends between faces are barely tested. No measured case had a halogen, a precursor or a large ligand, or was on Mo or a compound."], "this_network": {"fragments": 17, "steps": {"with a saddle": 9, "with no saddle on their lowest proposed path": 2, "with an estimated top": 1, "dropped, since a fragment of theirs falls apart by itself": 5, "left out for want of a value": 1}, "layers": 3, "left_out": ["MoCl* + H* → Mo* + HCl*"]}, "how_steps_are_given": "Each functional's list is the reaction energy and the barrier (electronic, in eV), and log10 of the rate constant per second at 200, 300 and 400 °C. All are for the bare face, and count from reactants that lie apart, so crowding changes them. A rate is the constant times each reactant's coverage, and a landing's is for one site at its dose's pressure. The bonds and the prefactor are rev-vdW-DF2's, and the prefactor goes with the electronic barrier at 300 °C. The lists of fastest steps rank only scissions, chosen transfers and desorption, and not additions or most other reverse steps, which may be faster.", "cycle": {"simulation": "rev-vdW-DF2's at 275 °C", "outcome": "self-limited growth", "its last cycle's balance for each Mo atom, to two figures, without traces but with side reactions, which an endless supply of gas can make huge": "MoCl4(g) + 8.3 HI(g) → Mo(s) + 2.1 H2(g) + 4.1 I2(g) + 4 HCl(g)", "doubt": "For its gases to leave at 275 °C, the model's crowding has to weaken their binding: I2's by at least 3.4 eV. On a real face they may stay, or react in another way.", "route": "One closed route along that cycle's net flows, for one unit of Mo. Others run beside it, so its net reaction needn't be the balance. On balance this route takes up no H2.", "net": {"reaction": "MoCl4(g) + 4 HI(g) → Mo(s) + 2 I2(g) + 4 HCl(g)", "electronic energy, and free energy at 200, 300 and 400 °C with each gas at 1 bar, in eV": {"rev-vdW-DF2": [0.5, 0.17, 0.09, 0.0], "r²SCAN+rVV10": [1.02, 0.7, 0.61, 0.52], "optB88-vdW": [0.71, 0.38, 0.3, 0.21], "RPBE": [0.84, 0.51, 0.42, 0.34]}, "agreement": "The functionals agree on the sign at 300 °C, where they differ by up to 0.52 eV, or 146% of its mean size.", "by_other_methods": {"about": "Enthalpy at 298 K, partly from measurement. The gases and the solid's free atoms are in each method, in Gaussians, with rev-vdW-DF2's vibrations. The atoms condense by their elements' measured enthalpies of sublimation (CRC Handbook, 2000), and a compound forms from its elements in rev-vdW-DF2. It has no spin–orbit coupling, whose lowering of a heavy atom would put deposition further downhill. No rate or simulation uses it. Against the tabulated enthalpies of 12 reductions of gaseous halides and oxides by H₂, the mean absolute error was 0.46 eV (20% of the mean size) in ωB97M-V, 0.55 (23%) in ωB97M(2) and 0.35 (15%) in CCSD(T). So ωB97M-V missed our pass mark (0.5 eV and 15%). On the 26 reactions by which the slabs' methods were checked, the mean absolute error was 0.72 eV (21% of the mean size) in ωB97M-V, 0.85 (25%) in ωB97M(2) and 0.32 (9.4%) in CCSD(T). On the 3 that burn ligands, the mean absolute error was 1.68 eV (2.7% of the mean size) in ωB97M-V, 1.68 (2.7%) in ωB97M(2) and 0.32 (2.1%) in CCSD(T) (on the 1 that gave a value). No scored case had Rh or Ir.", "enthalpy_at_25_°C_eV": {"CCSD(T)": -0.22, "ωB97M-V": -0.2, "ωB97M(2)": 0.02}}}, "doses": [{"dose": "MoCl4", "sum": "MoCl4(g) → Mo(s) + 4 Cl*", "steps": [{"step": "MoCl4(g) → MoCl4*", "rev-vdW-DF2": [-5.74, 0.0, 3.7, 3.7, 3.6], "r²SCAN+rVV10": [-5.91, 0.0, 3.7, 3.7, 3.6], "optB88-vdW": [-5.64, 0.0, 3.7, 3.7, 3.6], "RPBE": [-3.59, 0.0, 3.7, 3.7, 3.6]}, {"step": "MoCl4* → MoCl2* + 2 Cl*, with no saddle by assumption", "note": "Many starts of MoCl4* fell apart as they relaxed on the learned potential PET-MAD, so the simulation lets it split and rejoin with no saddle, beside any path that has one. DFT didn't test that.", "reaction_energy_eV": {"rev-vdW-DF2": -0.99, "r²SCAN+rVV10": -0.95, "optB88-vdW": -0.99, "RPBE": -1.17}}, {"step": "MoCl2* → MoCl* + Cl*", "rev-vdW-DF2": [0.04, 0.38, 8.8, 9.5, 10.0], "r²SCAN+rVV10": [-0.01, 0.35, 9.1, 9.8, 10.2], "optB88-vdW": [0.06, 0.4, 8.6, 9.3, 9.9], "RPBE": [0.11, 0.49, 7.7, 8.6, 9.2], "bonds_at_the_saddle": "Mo–Cl 2.88 Å", "log10_prefactor": 12.8}, {"step": "MoCl* → Mo* + Cl*", "rev-vdW-DF2": [-0.3, 0.09, 11.7, 11.9, 12.0], "r²SCAN+rVV10": [-0.32, 0.08, 11.8, 12.0, 12.1], "optB88-vdW": [-0.28, 0.09, 11.7, 11.9, 12.0], "RPBE": [-0.19, 0.14, 11.2, 11.5, 11.6], "bonds_at_the_saddle": "Mo–Cl 2.72 Å", "log10_prefactor": 12.7}, {"step": "Mo* → Mo(s)", "reaction_energy_eV": {"rev-vdW-DF2": -1.12, "r²SCAN+rVV10": -1.18, "optB88-vdW": -1.03, "RPBE": -0.99}}]}, {"dose": "HI", "sum": "4 HI(g) + 4 Cl* → 2 I2(g) + 4 HCl(g)", "steps": [{"step": "HI(g) → HI*", "times": "4", "rev-vdW-DF2": [-0.91, 0.0, 4.9, 4.8, 4.8], "r²SCAN+rVV10": [-1.01, 0.0, 4.9, 4.8, 4.8], "optB88-vdW": [-0.89, 0.0, 4.9, 4.8, 4.8], "RPBE": [-0.32, 0.0, 4.9, 4.8, 4.8]}, {"step": "Cl* + HI* → HCl* + I*", "times": "4", "rev-vdW-DF2": [0.04, 0.21, 10.9, 11.2, 11.4], "r²SCAN+rVV10": [0.02, 0.22, 10.8, 11.2, 11.4], "optB88-vdW": [0.03, 0.22, 10.8, 11.1, 11.4], "RPBE": [-0.1, 0.24, 10.6, 11.0, 11.3], "bonds_at_the_saddle": "I–H 1.87 Å, H–Cl 1.70 Å", "log10_prefactor": 13.1}, {"step": "HCl* → HCl(g)", "times": "4", "rev-vdW-DF2": [0.36, 0.36, 10.5, 11.1, 11.4], "r²SCAN+rVV10": [0.43, 0.43, 9.8, 10.4, 10.9], "optB88-vdW": [0.37, 0.37, 10.4, 11.0, 11.3], "RPBE": [-0.06, 0.0, 13.0, 13.1, 13.1], "log10_prefactor": 14.2}, {"step": "2 I* → I2(g)", "times": "2", "note": "No minimum was found for I2*, whose pieces stand for it.", "rev-vdW-DF2": [5.32, 5.32, -40.1, -30.4, -23.6], "r²SCAN+rVV10": [5.81, 5.81, -45.2, -34.6, -27.2], "optB88-vdW": [5.26, 5.26, -39.4, -29.8, -23.1], "RPBE": [4.28, 4.28, -29.0, -21.2, -15.8], "log10_prefactor": 16.4}]}]}, "competing_reactions": {"fastest_steps_of_each_reactant_and_ligand": {"MoCl4*": [{"step": "MoCl4* → MoCl2* + 2 Cl*, with no saddle by assumption", "values": "as above"}, {"step": "MoCl4* → MoCl3* + Cl*", "rev-vdW-DF2": [0.23, 0.23, 10.5, 11.0, 11.2], "r²SCAN+rVV10": [0.25, 0.25, 10.2, 10.8, 11.1], "optB88-vdW": [0.23, 0.23, 10.4, 10.9, 11.2], "RPBE": [0.02, 0.16, 10.8, 11.0, 11.3], "bonds_at_the_saddle": "Mo–Cl 3.28 Å", "log10_prefactor": 13.0}, {"step": "MoCl4* → MoCl4(g)", "rev-vdW-DF2": [5.74, 5.74, -42.1, -31.6, -24.3], "r²SCAN+rVV10": [5.91, 5.91, -43.9, -33.1, -25.5], "optB88-vdW": [5.64, 5.64, -41.0, -30.7, -23.5], "RPBE": [3.59, 3.59, -19.2, -12.7, -8.2], "log10_prefactor": 18.9}], "HI*": [{"step": "HI* → H* + I*", "rev-vdW-DF2": [-2.44, 0.02, 12.4, 12.4, 12.4], "r²SCAN+rVV10": [-2.66, 0.01, 12.4, 12.4, 12.4], "optB88-vdW": [-2.44, 0.03, 12.3, 12.3, 12.3], "RPBE": [-2.37, 0.04, 12.1, 12.1, 12.2], "bonds_at_the_saddle": "I–H 1.74 Å", "log10_prefactor": 12.5}, {"step": "Cl* + HI* → HCl* + I*", "values": "as above"}, {"step": "HI* → HI(g)", "rev-vdW-DF2": [0.91, 0.91, 5.8, 7.4, 8.5], "r²SCAN+rVV10": [1.01, 1.01, 4.8, 6.6, 7.8], "optB88-vdW": [0.89, 0.89, 6.1, 7.6, 8.7], "RPBE": [0.32, 0.32, 12.2, 12.6, 12.9], "log10_prefactor": 15.4}], "H2*": [{"step": "H2* → 2 H*", "rev-vdW-DF2": [-1.01, 0.07, 12.9, 12.9, 13.0], "r²SCAN+rVV10": [-1.13, 0.05, 13.0, 13.1, 13.1], "optB88-vdW": [-0.99, 0.09, 12.7, 12.8, 12.8], "RPBE": [-0.95, 0.07, 12.9, 12.9, 12.9], "bonds_at_the_saddle": "H–H 1.02 Å", "log10_prefactor": 13.5}, {"step": "H2* → H2(g)", "rev-vdW-DF2": [0.4, 0.4, 10.5, 11.1, 11.6], "r²SCAN+rVV10": [0.49, 0.49, 9.5, 10.3, 10.9], "optB88-vdW": [0.35, 0.35, 11.0, 11.6, 11.9], "RPBE": [0.21, 0.21, 12.6, 12.8, 13.0], "log10_prefactor": 14.7}]}, "the_precursor_alone": {"about": "One dose and purge of the precursor on the clean face at 400 °C, in rev-vdW-DF2's simulation.", "gases_given_off_less_taken_up_per_nm2": {"MoCl4(g)": -2.7, "MoCl3(g)": 0.22}, "left_on_each_nm2": {"Cl*": 10}, "doubt": "For its gases to leave at 400 °C, the model's crowding has to weaken their binding: MoCl3's by at least 2.3 eV. On a real face they may stay, or react in another way.", "one_of_its_routes": "MoCl4(g) → Mo(s) + 4 Cl*", "steps": [{"step": "MoCl4(g) → MoCl4*", "values": "as above"}, {"step": "MoCl4* → MoCl2* + 2 Cl*, with no saddle by assumption", "values": "as above"}, {"step": "MoCl2* → MoCl* + Cl*", "values": "as above"}, {"step": "MoCl* → Mo* + Cl*", "values": "as above"}, {"step": "Mo* → Mo(s)", "values": "as above"}]}, "by_thermodynamics": {"about": "Each reactant's most favourable overall reaction by itself or with the film, whatever its rate, among the calculated solids and this network's gases, by rev-vdW-DF2's free energy at 300 °C.", "MoCl4": {"reaction": "Mo(s) + MoCl4(g) → 2 MoCl2(s)", "electronic energy, and free energy at 200, 300 and 400 °C with each gas at 1 bar, in eV": {"rev-vdW-DF2": [-2.56, -1.34, -1.11, -0.87], "r²SCAN+rVV10": [-2.52, -1.3, -1.07, -0.83], "optB88-vdW": [-2.7, -1.48, -1.25, -1.01], "RPBE": [-1.09, 0.12, 0.36, 0.59]}, "agreement": "The functionals disagree on the sign at 300 °C, where they differ by up to 1.61 eV, or 170% of its mean size."}, "HI": {"reaction": "1/2 Mo(s) + HI(g) → 1/2 MoI2(s) + 1/2 H2(g)", "electronic energy, and free energy at 200, 300 and 400 °C with each gas at 1 bar, in eV": {"rev-vdW-DF2": [-0.92, -0.44, -0.35, -0.26], "r²SCAN+rVV10": [-1.01, -0.53, -0.44, -0.35], "optB88-vdW": [-1.03, -0.55, -0.46, -0.37], "RPBE": [-0.55, -0.06, 0.03, 0.12]}, "agreement": "The functionals disagree on the sign at 300 °C, where they differ by up to 0.49 eV, or 153% of its mean size."}, "H2": "none"}, "decomposition_in_the_gas": {"method": "Single points in Gaussian bases in our DFT code, on PBE0-D3(BJ) structures, for the single steps that a search with the learned potential OrbMol-v2 found likeliest. Saddles have transition-state theory's rates, and bonds that break without one a ceiling, from rejoining at every collision. The rates are for 10 Pa of the vapour in 100 Pa of N2, and are forward ones alone, so less is lost where the products rejoin. Surfaces, chains and routes of several steps aren't counted, and can be far faster. Against 5 measured rates of silanes' and aluminium alkyls' eliminations at high pressure, the rates were off by a mean factor of 18.1 in ωB97M-V, 19.8 in PBE0-D3(BJ) and 86.0 in r²SCAN-D4. As free-energy barriers, in ωB97M-V, 8 differences between them of over 0.2 eV (0.68 on average) were 29% off, and 100% had the right sign. So ωB97M-V missed our pass mark (tenfold, with differences under 50% off and 85% right in sign). No transition metal's rate was checked, nor the slowing at low pressure. These rates aren't in the simulation.", "MoCl4": {"fastest_at_400_°C": "MoCl4 → MoCl3 + Cl", "log10 of a ceiling on the calculated channels' forward rate per second at 200, 300 and 400 °C": {"ωB97M-V": [-19.1, -13.3, -9.4], "PBE0-D3(BJ)": [-20.2, -14.2, -10.2], "r²SCAN-D4": [-22.6, -16.1, -11.7], "ωB97M(2)": [-20.0, -14.1, -10.0], "CCSD(T)": [-18.8, -13.1, -9.2]}}, "HI": {"fastest_at_400_°C": "HI → H + I", "log10 of a ceiling on the calculated channels' forward rate per second at 200, 300 and 400 °C": {"ωB97M-V": [-24.1, -18.8, -15.0], "PBE0-D3(BJ)": [-24.3, -18.9, -15.1], "r²SCAN-D4": [-24.6, -19.2, -15.3], "ωB97M(2)": [-24.9, -19.4, -15.6], "CCSD(T)": [-25.1, -19.6, -15.7]}}, "H2": {"fastest_at_400_°C": "H2 → 2 H", "log10 of a ceiling on the calculated channels' forward rate per second at 200, 300 and 400 °C": {"ωB97M-V": [-39.8, -31.6, -25.8], "PBE0-D3(BJ)": [-38.0, -30.1, -24.5], "r²SCAN-D4": [-39.4, -31.3, -25.6], "ωB97M(2)": [-39.8, -31.6, -25.8], "CCSD(T)": [-40.2, -31.9, -26.1]}}}}, "simulated_growth": {"about": "Simulated every 25 °C. Growth is the metal's atoms a nm² in the last cycle, and counts from 0.15. It's unlimited, as in chemical vapour deposition, if it's over 30 or if a dose of the precursor by itself still deposits over a quarter as much after 200 to 1,900 s of it, on the shared steps, which lack any traps or routes that this cycle's add. That deposit may then still be changing, by tenfold or more. What one reactant deposits otherwise is named at about that share, and etching is a net loss of the metal. Such rates assume an endless supply of gas. Self-limited growth needn't be saturated, since the cycle may clear the residues that stop a reactant by itself. A window is where growth is self-limited, the metal's share of the deposit is within 9 at.% of the film's, the precursor doesn't go on depositing with its residues, and no foreign solid is named. One is named only if it's favoured at the end of every dose (in unlimited growth, of the precursor's), among the elements and the incomplete set of compounds, nearly all binary, that were calculated. The face also has to hold over one atom a nm² of each of its foreign elements, even if only in whole ligands, so a solid may be favoured within a window too. Of several, the one that gains most for each of its atoms is named, though another may be more stable. All four functionals put every checked deposition from a halide, a carbonyl or RuO4 too far uphill, by about half of its enthalpy's mean size, so a lack of growth, or etching, may be false even where they agree.", "doubt": "MoCl3 leaves as fast as its vapour pressure in the model allows at 350 °C in rev-vdW-DF2; 350 to 400 °C in r²SCAN+rVV10; 375 °C in optB88-vdW. That rate is an upper bound, and the pressure can be several powers of ten off, so any etching, onset or end of growth there is unsure. Up to 400 °C the film is etched as MoCl3 in only some functionals (400 °C in RPBE), so that may be their error. At 400 °C that gas's vapour pressure is about 1e-3 Pa in rev-vdW-DF2, 1e-4 Pa in r²SCAN+rVV10, 1e-4 Pa in optB88-vdW and 1e8 Pa in RPBE.", "rev-vdW-DF2": {"outcomes": {"50 to 100 °C": "no growth of Mo, with solid MoI2 favoured", "125 to 625 °C": "self-limited growth", "650 °C": "etching"}, "°C": [100, 150, 200, 250, 300, 350, 400], "Mo in a cycle": [0.024, 0.66, 0.76, 0.65, 0.77, 0.95, 1.2], "Mo from the precursor alone": [0, 0, 0.0066, 0.013, 0, 0, 0], "at_100_°C_where_the_cycles_give_no_growth": {"left_on_each_nm2": {"H*": 14, "I*": 7.2, "MoCl4*": 3.3}, "most_limiting_step": "Cl* + HI* → HCl* + I*, in the dose and purge of HI. Its barrier on the bare face is 0.21 eV. Made ten times faster both ways, it raises the growth a few cycles later from 0.024 to 0.082, the most of 6 tried that pile up no residue. Over the last 20 of 200 more cycles the mean growth is 0.082 with that haste, and 0.024 without."}}, "r²SCAN+rVV10": {"outcomes": {"50 to 125 °C": "no growth of Mo, with solid MoI2 favoured", "150 to 175 °C": "self-limited growth, with solid MoI2 favoured", "200 to 650 °C": "self-limited growth"}, "°C": [100, 150, 200, 250, 300, 350, 400], "Mo in a cycle": [0, 0.17, 0.57, 0.53, 0.62, 0.78, 1.0], "Mo from the precursor alone": [0, 0, 0, 0.029, 0.0061, 0, 0], "at_125_°C_where_the_cycles_give_no_growth": {"left_on_each_nm2": {"H*": 14, "I*": 7.2, "MoCl4*": 3.2, "Cl*": 0.14}, "most_limiting_step": "Cl* + HI* → HCl* + I*, in the dose and purge of HI. Its barrier on the bare face is 0.22 eV. Made ten times faster both ways, it raises the growth a few cycles later from 0.023 to 0.075, the most of 6 tried that pile up no residue. Over the last 20 of 200 more cycles the mean growth is 0.075 with that haste, and 0.023 without."}}, "optB88-vdW": {"outcomes": {"50 to 100 °C": "no growth of Mo, with solid MoI2 favoured", "125 to 150 °C": "self-limited growth, with solid MoI2 favoured", "175 to 575 °C": "self-limited growth", "600 to 650 °C": "etching"}, "°C": [100, 150, 200, 250, 300, 350, 400], "Mo in a cycle": [0.017, 0.59, 0.67, 0.55, 0.67, 0.87, 1.1], "Mo from the precursor alone": [0, 0, 0.0062, 0.011, 0, 0, 0], "at_100_°C_where_the_cycles_give_no_growth": {"left_on_each_nm2": {"H*": 11, "I*": 7.2, "MoCl4*": 3.3}, "most_limiting_step": "Cl* + HI* → HCl* + I*, in the dose and purge of HI. Its barrier on the bare face is 0.22 eV. Made ten times faster both ways, it raises the growth a few cycles later from 0.017 to 0.056, the most of 6 tried that pile up no residue. Over the last 20 of 200 more cycles the mean growth is 0.056 with that haste, and 0.017 without."}}, "RPBE": {"outcomes": {"50 to 200 °C": "no growth of Mo", "225 to 350 °C": "self-limited growth", "375 °C": "no growth of Mo", "400 to 650 °C": "etching"}, "°C": [100, 150, 200, 250, 300, 350, 400], "Mo in a cycle": [0.0078, 0.037, 0.14, 0.32, 0.44, 0.45, -1.2], "Mo from the precursor alone": [0, 0, 0, 0, 0, -0.083, -1.9], "at_200_°C_where_the_cycles_give_no_growth": {"left_on_each_nm2": {"I*": 7.1, "Cl*": 6.6}, "most_limiting_step": "Cl* + HI* → HCl* + I*, in the dose and purge of HI. Its barrier on the bare face is 0.24 eV. Made ten times faster both ways, it raises the growth a few cycles later from 0.14 to 0.31, the most of 9 tried that pile up no residue. Over the last 20 of 200 more cycles the mean growth is 0.31 with that haste, and 0.14 without."}}, "rev-vdW-DF2, if every adsorbate crowds every other": {"50 to 100 °C": "no growth of Mo", "125 to 625 °C": "self-limited growth", "650 °C": "etching"}, "rev-vdW-DF2, if a metal atom can join or leave the film with one halogen, as at a kink": {"50 to 100 °C": "no growth of Mo, with solid MoI2 favoured", "125 to 600 °C": "self-limited growth", "625 °C": "no growth of Mo", "650 °C": "etching"}}, "one_simulated_cycle": {"about": "Cycle 4 of rev-vdW-DF2's simulation at 275 °C, on each nm². Only the largest amounts are given.", "doses": [{"dose": "MoCl4", "gases_given_off_less_taken_up": {"MoCl4(g)": -0.69}, "left_after_its_purge": {"Cl*": 9.4, "I*": 7.1}}, {"dose": "HI", "gases_given_off_less_taken_up": {"HI(g)": -5.7, "I2(g)": 2.9, "HCl(g)": 2.8, "H2(g)": 1.5}, "left_after_its_purge": {"I*": 7.2, "Cl*": 6.6}}, {"dose": "H2", "gases_given_off_less_taken_up": {}, "left_after_its_purge": {"I*": 7.1, "Cl*": 6.6}}]}, "simulated_window_up_to_400_°C": {"rev-vdW-DF2": "125 to 400 °C", "r²SCAN+rVV10": "200 to 400 °C", "optB88-vdW": "175 to 400 °C", "RPBE": "225 to 350 °C", "agreement": "All have one, and share 225 to 350 °C.", "rev-vdW-DF2, if every adsorbate crowds every other": "125 to 400 °C", "rev-vdW-DF2, if the steps whose tops weren't found have no barrier": "125 to 400 °C", "rev-vdW-DF2, if a metal atom can join or leave the film with one halogen, as at a kink": "125 to 400 °C", "caveat": "Within rev-vdW-DF2's window, a long dose of the precursor by itself favours solid MoCl2. It might go on decomposing on that solid, which the model can't show, so a real window may end far lower.", "self-limited growth, without the window's other conditions": {"rev-vdW-DF2": "125 to 400 °C", "r²SCAN+rVV10": "150 to 400 °C", "optB88-vdW": "125 to 400 °C", "RPBE": "225 to 350 °C"}}}